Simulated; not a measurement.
{"formula": "Sr2Ag2SeSF2", "space_group": "P4mm", "property": "lattice thermal conductivity", "of": {"temperature_K": 300}, "method": {"name": "the phonons' Boltzmann equation by relaxation times, with three-phonon and isotope scattering, and wave-like tunnelling between branches, on forces from r²SCAN", "program": "The DFT code and phono3py 4.13, with our own scripts for the force constants", "known_error": "In our tests near 300 K, some in PBEsol, crystals that were too anharmonic for this method or had imaginary modes came out at 0.3 to 4 times the measured value."}, "notes": ["Se and S are ordered here on sites with like surroundings, over which a real sample may mix them at random. The conductivity is the ordered model's. Scattering by disorder is left out, so the disordered alloy's may be several times lower, above all where it mixes unlike masses.", "Wavevectors q are in the reciprocal axes of the conventional cell.", "The remaining notes are on the crystal's structure and ground state.", "r²SCAN puts Cu's and Ag's filled d levels too high, so such a compound's gap is typically 0.6 to 1.1 eV too narrow, and can close."], "caution": "Some of these results are doubtful; see the notes after them.", "values": {"conductivity_W_per_m_K": null}, "structure": {"cell": {"a": 4.113, "c": 9.226}, "sites": [["Ag", "2c", 0.5, 0, 0], ["Sr", "1a", 0, 0, 0.3355], ["Sr", "1b", 0.5, 0.5, 0.6381], ["Se", "1a", 0, 0, 0.7975], ["S", "1b", 0.5, 0.5, 0.1881], ["F", "2c", 0.5, 0, 0.4876]], "relaxed_in": "r²SCAN", "starting_structure": "a calculated one from the Open Quantum Materials Database"}, "ground_state": {"method": "r²SCAN", "program": "dft", "energy_above_hull_meV_per_atom": 1, "magnetic_order": "none"}, "notes_on_the_results": {"notes": ["The conductivity isn't settled, since the fitted force constants give imaginary phonons, among them one of 5i cm⁻¹ at M (in the Brillouin zone of P4mm), moving the atoms mostly perpendicular to c, with 100% of its kinetic energy on Ag, which may be the fit's error or a real instability.", "With the imaginary modes simply left out, phono3py gives 0.97 W/(m K) at 300 K, as a mean over directions, with principal values from 0.29 to 1.3. That is by relaxation times and tunnelling, and without four-phonon scattering. It may be far off, and counts as no value. In our test in DFT, five real crystals with modes of up to 110i cm⁻¹ came out at 0.3 to 1.9 times their measured conductivities.", "Its harmonic spectrum, by frozen waves, leaves it unsettled whether any mode is imaginary. The lowest came out at 6i cm⁻¹ at q = (1/2, 1/2, 1/4)."]}, "run_times": {"this_property": ["Drawing of randomly displaced supercells: 1 s on 4 vCPUs (AMD EPYC).", "r²SCAN single point, 130 runs: from 11 s (24 atoms, 12 k-points) to 34 s (32 atoms, 12 k-points) on 4 vCPUs (AMD EPYC), summing to 47 min.", "r²SCAN single point, 14 runs: from 10 s (40 atoms, 12 k-points) to 24 s (40 atoms, 3×3×3 k-mesh) on 16 vCPUs (AMD EPYC), summing to 3.2 min.", "r²SCAN DFPT permittivity and Born charges with their ground state (8 atoms, 100 k-points, further k-points of its own for the field's response): 50 s on 4 vCPUs (AMD EPYC).", "phono3py, harmonic phonons, after a fit of force constants to given forces (8 atoms, 1,183 q-points): 28 s on 16 vCPUs (AMD EPYC).", "phono3py, phonon Boltzmann transport by relaxation times with three-phonon scattering, after a fit of force constants to given forces (8 atoms, 1,183 q-points): 86 s on 16 vCPUs (AMD EPYC).", "Together these used 4.5 vCPU-hours."]}}